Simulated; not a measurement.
{"what": "the Si 2p XPS line, atom by atom", "series": ["the Si 2p line in this stack, by the atom's bonds and depth, with typical atoms of the commonest and the most unlike bondings"], "stack": "amorphous SiO₂ on amorphous InGaZnO₄ (model 2)", "model": "The clean cell has 245 atoms and is 11.0 × 11.0 Å in the plane. It repeats 14 Å of amorphous InGaZnO₄ and 13 Å of amorphous SiO₂, with no vacuum. The periodic stack has 14 Å of amorphous InGaZnO₄ and 13 Å of amorphous SiO₂, with two abrupt interfaces and no hydrogen. Both glasses were melted and quenched together, with walls to keep their cations from mixing, on the learned potential NEP89, and then annealed on the learned potential PET-MAD, while a restraint kept the layers from polarising along the normal. This one was chosen from 8 that r²SCAN relaxed, by their energies, gaps, built-in fields and odd coordinations. r²SCAN aged it by keeping whichever of 280 local disturbances lowered it, and relaxed its atoms and its period at a fixed area. It is one model of many possible local structures.", "method": "XPS binding energies by ΔSCF in VASP 6.6.1, with plane waves to 420 eV and PAW potentials, in the screened hybrid HSE06, the meta-GGA r²SCAN and the GGA PBEsol, each self-consistent. A binding energy is the total energy with one core electron taken from one atom, less the ground state's, with the atoms held. The valence electrons relax about the hole. The hole is spherical and has no spin, and the other core electrons are frozen, so there are no multiplets, spin–orbit splittings, satellites or widths. The structures were relaxed beforehand in our DFT code's HSE06. The runs have the one k-point (¼, ¼, ¼). The electron leaves the cell, and the hole's periodic images are removed by this study's own solution of Komsa and Pasquarello's model, with the layers' calculated optical permittivities. That leaves a lone hole at its nearest interface, with the thick layer on each side going on for ever, and with any layer of under 8.5 Å between them as it is. No layer has free carriers. The PAW files are Ga_d, In_d, O, Si_GW and Zn. VASP's warning from BRMIX comes once, as a charged cell's run starts from neutral atoms' densities, and is harmless there. Where mixing didn't settle, a run went on by direct minimisation, and any error from FEXCP is that first try's.", "known_errors": "Against measurements, this study's HSE06 values (r²SCAN's at metals) were off on average by 0.32 eV (28.4%) in 55 shifts of atoms at interfaces or defects (with the right sign in 50 of the 51 of 0.3 eV or more), 0.33 eV (12.1%) in 16 shifts between layers (with the right sign in 16 of the 16 of 0.3 eV or more) and 0.42 eV (42% of a typical shift of 1 eV) in 38 lines counted from another element's or from a metal's Fermi level. Our marks are 25% with nine right signs in ten for each of the first two groups, and 0.5 eV for the third. By those, the first misses. Without GeO₂'s values, whose miss led us to change Ge's PAW file, the first group was 0.29 eV (26.6%) off, and the first misses. 49 more measured values have no calculated one. A measured peak's assignment to a bonding is itself often inferred, and some were measured on another shell, as Ga's and Ge's 3d. Of the shifts in the first two groups, Si's 36 were 0.20 eV (10.8%) off. As a test of the frozen core, HSE06's shifts between gas molecules were set against all-electron ΔSCF in PySCF: Si 2p was, on average over 5 shifts, 0.26 eV (12%) too large. In r²SCAN, a cell of twice the area moved six shifts in three clean stacks by up to 0.04 eV (4% of a shift of 1 eV), and a 4 × 4 mesh of k-points by up to 0.01. A shift between two layers includes this model's interface dipole. Its error can only be judged from the band offsets, which have the functional's own error too. In our DFT code's HSE06 its barrier for holes from amorphous InGaZnO₄ into amorphous SiO₂, as a mean over its interfaces, is 0.48 eV (30%) under one laboratory's measurement.", "conventions": "A shift is positive where the binding energy is higher, and counts from a layer's mean line in the clean stack: Si 2p from that of the amorphous SiO₂. A mean line is that of the layer's regular inner atoms, with their mean initial state and the mean screening of up to three of them. A shift's initial-state part is that of the core's Kohn–Sham level in the ground state, and its final-state part is the rest, which comes from how the hole is screened. Each binding energy is calculated as a difference from the same line in a gas, and put on an absolute scale by the measured Si 2p at 107.3 eV in SiH₄ (as given in Ozaki, arXiv:1607.05544, 2016). A shift uses no measured value. The valence edge of amorphous InGaZnO₄ is its bulk's, at the layer's middle in the clean stack, in each functional's own bands, and a crystal's includes spin–orbit coupling. Its distance from this cell's last filled level is our DFT code's, with r²SCAN's for PBEsol. A measurement from the Fermi level is higher by that level's height over the edge. An IAO charge is an atom's charge in our DFT code's intrinsic atomic orbitals, in HSE06, without the hole. Atoms keep their numbers in the clean stack. A depth counts from the plane that divides two layers, which an interface's own atoms can lie on either side of. Interface 1 is amorphous InGaZnO₄ under amorphous SiO₂. Interface 2 is amorphous InGaZnO₄ over amorphous SiO₂.", "mean_lines": [{"line": "Si 2p", "layer": "amorphous SiO₂", "inner_atoms": 18, "of_which_a_hole_counts_in_the_mean": 3, "shift_eV": "the zero", "Si 2p binding energy from the valence edge of amorphous InGaZnO₄, eV": {"HSE06": 100.71, "r²SCAN": 101.47, "PBEsol": 101.47}, "standard_deviation_of_their_initial_state_shifts_in_PBEsol_eV": 0.28, "slope_of_the_layer's_initial_state_shifts_along_z_in_PBEsol_eV_per_nm": -0.48, "part of the line that is screening by the other layers, in the continuum model, eV": -0.09}], "atoms_with_a_hole": [{"atom": "Si158", "place": "0.5 Å into the amorphous SiO₂ from interface 1", "bonds_angstrom": {"O192": 1.601, "O128": 1.609, "O87": 1.634, "O99": 1.648}, "iao_charge": 1.74, "Si 2p shift, eV": {"HSE06": -0.63, "r²SCAN": -0.64, "PBEsol": -0.65}, "parts_of_PBEsol's_shift_eV": {"initial_state": -0.19, "final_state": -0.46}}, {"atom": "Si172", "place": "5.5 Å into the amorphous SiO₂ from interface 1", "bonds_angstrom": {"O91": 1.628, "O200": 1.629, "O140": 1.63, "O203": 1.641}, "iao_charge": 1.81, "Si 2p shift, eV": {"HSE06": -0.02, "r²SCAN": -0.03, "PBEsol": -0.03}, "parts_of_PBEsol's_shift_eV": {"initial_state": 0.0, "final_state": -0.03}}, {"atom": "Si169", "place": "6.2 Å into the amorphous SiO₂ from interface 2", "bonds_angstrom": {"O226": 1.587, "O91": 1.602, "O244": 1.611, "O97": 1.626}, "iao_charge": 1.84, "Si 2p shift, eV": {"HSE06": -0.29, "r²SCAN": -0.28, "PBEsol": -0.27}, "parts_of_PBEsol's_shift_eV": {"initial_state": -0.31, "final_state": 0.04}}, {"atom": "Si171", "place": "6.1 Å into the amorphous SiO₂ from interface 2", "bonds_angstrom": {"O190": 1.614, "O116": 1.618, "O235": 1.624, "O220": 1.625}, "iao_charge": 1.85, "Si 2p shift, eV": {"HSE06": 0.22, "r²SCAN": 0.22, "PBEsol": 0.21}, "parts_of_PBEsol's_shift_eV": {"initial_state": 0.22, "final_state": -0.01}}], "agreement_of_the_functionals_on_those_shifts": {"margin": 0.1, "all methods": {"on_each_atom's_sign": {"agree": 3, "disagree": 0, "too_close_to_tell": 1}, "on_each_pair's_order": {"agree": 6, "disagree": 0}}, "r²SCAN against HSE06": {"on_each_atom's_sign": {"agree": 3, "disagree": 0, "too_close_to_tell": 1}, "on_each_pair's_order": {"agree": 6, "disagree": 0}, "mean_difference": -0.0025, "mean_absolute_difference_as_percent_of_the_mean_size": 2.6, "mean_absolute_difference_in_changes_between_atoms_as_percent_of_their_mean_size": 2.5}, "PBEsol against HSE06": {"on_each_atom's_sign": {"agree": 3, "disagree": 0, "too_close_to_tell": 1}, "on_each_pair's_order": {"agree": 6, "disagree": 0}, "mean_difference": -0.005, "mean_absolute_difference_as_percent_of_the_mean_size": 5.2, "mean_absolute_difference_in_changes_between_atoms_as_percent_of_their_mean_size": 4.3}}, "PBEsol's initial-state shifts of all the Si atoms, with no hole": [{"layer": "amorphous SiO₂", "bonded_to": "four O", "atoms": 35, "mean_eV": -0.06, "range_eV": [-0.89, 0.62]}], "median minutes for one hole on 32 CPUs, with each functional starting from the last one's orbitals": {"PBEsol": 5.3, "r²SCAN": 6.1, "HSE06": 67.1}, "run_times": ["single points of the ground state in VASP, in PBEsol, then r²SCAN, then HSE06 (245 atoms): 4,567 s on 32 vCPUs (AMD EPYC).", "single points with a core hole in VASP, in PBEsol, then r²SCAN, then HSE06, 4 runs (245 atoms): 3,751 to 5,205 s each on 32 vCPUs (AMD EPYC, Intel Xeon)."]}